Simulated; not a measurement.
{"formula": "Ca3Ni8Au", "space_group": "R3m", "property": "electric field gradients and quadrupole couplings", "method": {"name": "r²SCAN", "program": "our DFT code", "known_error": "These runs use our DFT code's usual PAW data, as the ground state did."}, "notes": ["The gradients are for atoms at rest. Vzz is the tensor's principal value of largest size. A coupling is the size of eQVzz/h, for the isotope's tabulated quadrupole moment Q (Stone, IAEA, INDC(NDS)-0833, 2021). A site's number counts its element's sites in the structure's order.", "Spin–orbit coupling is left out, which can move the gradients at and beside Au. In our tests it moved some heavy elements' by next to nothing, and Bi's in Bi₂Se₃ by over half.", "The gradients are those of the magnetic state, whose order, uneven filling of the orbitals or slight distortion can give a site a gradient or an asymmetry that the structure's symmetry forbids. Where it makes a site's atoms differ, the largest is given. An NQR line leaves out the hyperfine field of that order, which would split it."], "caution": "Some of these results are doubtful; see the notes after them.", "structure": {"cell": {"a": 4.955, "c": 24.382}, "sites": [["Ca", "3a", 0, 0, 0], ["Ca", "3a", 0, 0, 0.1282], ["Ca", "3a", 0, 0, 0.5089], ["Ni", "3a", 0, 0, 0.316], ["Ni", "3a", 0, 0, 0.8163], ["Ni", "9b", 0.1686, 0.8314, 0.3977], ["Ni", "9b", 0.166, 0.834, 0.9011], ["Au", "3a", 0, 0, 0.6306]], "relaxed_in": "r²SCAN", "starting_structure": "a guess, made by putting other elements into a known structure and scaling its cell"}, "values": {"sites": {"Ca1": {"Vzz_1e21_V_per_m2": 2.19, "asymmetry": 0.0, "isotope": "43Ca", "quadrupole_coupling_size_MHz": 2.16, "highest_NQR_line_MHz": 0.463}, "Ca2": {"Vzz_1e21_V_per_m2": -0.13, "asymmetry": 0.0, "isotope": "43Ca", "quadrupole_coupling_size_MHz": 0.125, "highest_NQR_line_MHz": 0.027}, "Ca3": {"Vzz_1e21_V_per_m2": -1.61, "asymmetry": 0.0, "isotope": "43Ca", "quadrupole_coupling_size_MHz": 1.59, "highest_NQR_line_MHz": 0.341}, "Ni1": {"Vzz_1e21_V_per_m2": 1.31, "asymmetry": 0.0, "isotope": "61Ni", "quadrupole_coupling_size_MHz": 5.12, "highest_NQR_line_MHz": 2.56}, "Ni2": {"Vzz_1e21_V_per_m2": -3.03, "asymmetry": 0.0, "isotope": "61Ni", "quadrupole_coupling_size_MHz": 11.9, "highest_NQR_line_MHz": 5.94}, "Ni3": {"Vzz_1e21_V_per_m2": 2.12, "asymmetry": 0.38, "isotope": "61Ni", "quadrupole_coupling_size_MHz": 8.31, "highest_NQR_line_MHz": 4.25}, "Ni4": {"Vzz_1e21_V_per_m2": 1.51, "asymmetry": 0.21, "isotope": "61Ni", "quadrupole_coupling_size_MHz": 5.93, "highest_NQR_line_MHz": 2.99}, "Au": {"Vzz_1e21_V_per_m2": -0.39, "asymmetry": 0.0, "Vzz_axis": "along c (towards a neighbouring Ca)", "isotope": "197Au", "quadrupole_coupling_size_MHz": 5.16, "highest_NQR_line_MHz": 2.58}}}, "ground_state": {"method": "r²SCAN", "program": "our DFT code", "energy_above_hull_meV_per_atom": 102, "magnetic_order": "ferromagnetic", "kind_of_order_is_decided_in_this_method": false}, "notes_on_the_results": {"notes": ["At Au, a coarser mesh of k-points changes the gradient by 9%.", "By Löwdin's projections in our DFT code, Au's d orbitals hold 9.69 electrons, and dxy + dx²−y² − (dxz + dyz)/2 − dz² is 0.00, with z along the axis of Vzz. These counts move charge from anions to cations, so they compare only between sites with like neighbours, and to about 0.03 electron. A positive imbalance makes Vzz more positive, but uneven p orbitals, which aren't counted, often outweigh it.", "The gradient at Au is less sure than the known error says. Those of linear gold(I) were 11 to 38% too small, and those of square-planar gold(III) up to 1.9 mm/s off, most of all where the measured one is near zero.", "The gradient at Ni1, Ni2, Ni3 and Ni4 is less sure than the known error says. In our repeats of gradients over 0.3 × 10²¹ V/m² that passed our other checks, our DFT code's and VASP's sizes differed by over a quarter at 17 of 48 sites of Ni, against 4% of the sites of most other elements.", "At Ca1, Ca2, Ca3, Ni1, Ni2, Ni3 and Ni4, a coarser mesh of k-points may change the gradient by up to a quarter, or by 0.04 × 10²¹ V/m² where it is small.", "The remaining notes are on the crystal's structure and ground state.", "The magnetic order is undecided, since the lowest states are too close to rank with confidence. DFT often gives a metal weak moments that the real one lacks, so this one's may not be real."]}, "run_times": {"this_property": ["Our DFT code, r²SCAN single point with electric field gradients (12 atoms, 1,323 k-points, spin-polarised): 4.0 min on 16 vCPUs (Intel Xeon).", "Our DFT code, r²SCAN single point with electric field gradients on a coarser k-mesh as a check (12 atoms, 500 k-points, spin-polarised): 4.3 min on 4 vCPUs (Intel Xeon).", "Our DFT code, r²SCAN single point (12 atoms, 512 k-points, spin-polarised): 61 s on 16 vCPUs (AMD EPYC).", "Together these used 97 vCPU-minutes."]}}